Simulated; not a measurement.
{"formula": "YCuIn", "space_group": "Pmma", "property": "Bader charges", "method": {"name": "r²SCAN, with Bader's analysis of the density", "program": "our DFT code", "known_error": "In our tests on over 100 crystals, our DFT code's and VASP's mean charges of an element differed by 0.01 e in the median, and by about 0.3 e at most, in perchlorates, where our DFT code's match a calculation with all the electrons."}, "notes": ["Sites are numbered by element in the order of the structure's list, and are given only where an element's atoms differ by 0.05 e or more.", "A Bader charge is not an oxidation state: in a salt it's usually smaller, and in an alloy it also counts how the atoms share the space.", "Our own script averages the atoms' charges, and gives any maximum of the density on a bond between two like atoms of a non-metal or metalloid to those atoms.", "Electrons between the atoms, as in an electride, count as an atom's unless the density has a maximum there."], "values": {"mean_charges_e": {"Y": 1.6, "Cu": -1.04, "In": -0.56}, "charges_of_unlike_sites_e": {"Cu1": -0.73, "Cu2": -1.2, "In1": -0.51, "In2": -0.59}, "mean_basin_volumes_Å3": {"Y": 16.6, "Cu": 20.2, "In": 26.6}}, "structure": {"cell": {"a": 13.084, "b": 3.886, "c": 7.485}, "sites": [["Y", "2e", 0.25, 0, 0.1477], ["Y", "4i", 0.0454, 0, 0.7685], ["Cu", "2e", 0.25, 0, 0.5576], ["Cu", "4j", 0.0898, 0.5, 0.0562], ["In", "2f", 0.25, 0.5, 0.8087], ["In", "4j", 0.1223, 0.5, 0.4268]], "relaxed_in": "r²SCAN", "starting_structure": "a calculated one from the Alexandria database"}, "ground_state": {"method": "r²SCAN", "program": "our DFT code", "energy_above_hull_meV_per_atom": 26, "magnetic_order": "none"}, "notes_on_the_results": {"notes": ["The remaining notes are on the crystal's structure and ground state.", "The crystal lies 26 meV per atom above another structure of this formula, one from the Materials Project in space group P-62m."]}, "run_times": {"this_property": ["Our DFT code, r²SCAN single point with Bader charges (18 atoms, 240 k-points): 33 s on 16 vCPUs (Intel Xeon)."]}}